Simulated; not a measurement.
{"material": "P6₃/mmc Ti₂AlN(10-10) on Pbcn W₂C(101)", "family": "joints between two conductors", "design": {"substrate": "W2C", "film": "Ti2AlN", "fit": 1}, "method": "One abrupt interface between two stoichiometric slabs in vacuum, at 0 K, with the film strained to the substrate. Indices are on the axes of each space group's standard setting. Each crystal was relaxed beforehand in r²SCAN+rVV10 in VASP. The learned potential PET-MAD ranked its faces and endings, and with D3 chose the arrangement, and but for magnetic metals and some other magnets set the film's thinning and inner displacements and each slab's far face, which DFT holds as they are. r²SCAN+rVV10 in our DFT code (PAW, 480 eV, dipole correction) relaxed up to 6 Å on each side of the interface, and the same atoms of each slab alone, for up to three pairs of endings. The values are those of the pair with the highest work of separation less the cost of its two cuts, which is the potential's less what the bare slabs gain in DFT.", "check_against_measurements": {"summary": "The works were compared with published values for 30 pairs. The 6 pairs of solid elements, whose values rest on estimated surface energies, were 0.27 J/m² off (root mean square), but the 24 of a metal on a carbide, nitride or boride, mostly measured as liquid drops and then raised by 28% (the median by which the solid metals' calculated surface energies exceed their liquids' measured surface tensions), were 1.3 J/m² too high on average, and their differences hardly beat predicting none (1.15 against 1.26 J/m²). The work functions of 41 faces, nearly all of elements, were 0.31 eV off, and 0.11 eV too low on average. Works between other compounds, and the distance, are unchecked. About a fifth of the library was added after this comparison: most of its magnets, ordered alloys and semimetals, every crystal of over 24 atoms, and those with Pr, Nd or a noble gas.", "properties": {"work of separation": {"bar": "missed, with an error in a change of 1.18 J/m², against a bar of 0.45 and 1.44 for predicting no change", "least_change_taken_as_resolved": "1.45 J/m²"}, "contact potential": {"bar": "missed, with an error in a change of 0.41 eV, against a bar of 0.30 and 0.82 for predicting no change", "least_change_taken_as_resolved": "0.45 eV"}}}, "warnings": ["Nothing tests how far the two crystals would react in time, or whether this interface could be grown. Other faces, endings or oxygen contents can give very different values."], "caution": "Some of these results are doubtful; see the notes after them.", "substrate": {"formula": "W2C", "space_group": "Pbcn", "lattice_lengths_A": [4.705, 6.063, 5.194], "face": "(101)", "cells_in_the_ending": 1, "outer_planes_before_relaxing": "W, W₂ at 1.2 Å, WC₂ at 1.5 Å, W at 1.7 Å (the cut goes through a plane of W₂, and leaves it partly filled, with W)", "on_the_relaxed_bare_face": "each element's outermost atom lies at a depth of 0.0 Å for W and 0.7 Å for C", "bare_work_function_eV": 4.29}, "film": {"formula": "Ti2AlN", "space_group": "P6_3/mmc", "lattice_lengths_A": [2.975, 2.975, 13.605], "face": "(10-10)", "cells_in_the_ending": 1, "outer_planes_before_relaxing": "Al, Ti₂ at 0.9 Å, N₂ at 1.7 Å, Ti₂Al at 2.6 Å", "on_the_relaxed_bare_face": "each element's outermost atom lies at a depth of 0.0 Å for Al, 0.7 Å for Ti and 1.3 Å for N", "note": "The lattice lengths are the unstrained crystal's, and the bare levels the strained film's.", "bare_work_function_eV": 4.02}, "fit": "2 cells of Ti₂AlN(10-10) on 2 of W₂C(101), with [1-210] along [010], in 85.0 Å² and 164 atoms; the film is strained by +3.0% and +1.9% in the plane and −0.8% along its normal", "values": {"work_of_separation_J_per_m2": 3.56, "shortest_distance_across_A": 1.97, "contact_potential_eV": -0.27}, "standard_errors": {}, "definitions": {"work_of_separation_J_per_m2": "The energy to part the interface into two relaxed slabs, with the film still strained.", "shortest_distance_across_A": "The shortest distance between an atom of the substrate and one of the film.", "contact_potential_eV": "The film's work function less the substrate's, on the bare faces that join."}, "search": ["the learned potential PET-MAD, with D3's dispersion, relaxed 30 placings of 3 pairs of endings, and has a work of separation of 3.30 J/m² for this one", "W₂C ends, before relaxing and in one cell of its face, in W, W₂ at 1.2 Å, WC₂ at 1.5 Å, W at 1.7 Å (the cut goes through a plane of W₂, and leaves it partly filled, with W)", "Ti₂AlN ends, before relaxing and in one cell of its face, in Al, Ti₂ at 0.9 Å, N₂ at 1.7 Å, Ti₂Al at 2.6 Å"], "other_endings": ["in the same DFT with W₂C ending in W₂, WC₂ at 0.4 Å, W at 0.6 Å, W₂ at 1.8 Å, which ranks 0.41 J/m² behind: contact potential −0.53 eV and work of separation 3.07 J/m², with a bare work function of 4.55 eV for W₂C and Al–C nearest across (its joined cell's furthest atom, of Al, moved 2.32 Å; less sure, for a rearranged joined cell)", "in the same DFT with W₂C ending in WC₂, W₂ at 0.5 Å, W₂ at 1.7 Å, WC₂ at 2.1 Å (the cut goes through a plane of W₂C₂, and leaves it partly filled, with WC₂), which ranks 0.55 J/m² behind: contact potential −0.55 eV and work of separation 3.00 J/m², with a bare work function of 4.57 eV for W₂C and Ti–C nearest across (its joined cell's furthest atom, of Al, moved 2.19 Å; less sure, for a rearranged joined cell)"], "bonding": "shortest distance across 1.97 Å (Al–C, the film's atom first); contacts within 1.17 times their covalent radii and 0.7 Å of both atoms' shortest: Al–C 1.2 per nm² at 1.97 Å, Ti–C 3.5 per nm² at 2.07–2.51 Å, N–W 2.4 per nm² at 2.24–2.29 Å, Al–W 8.2 per nm² at 2.61–3.14 Å, Ti–W 10.6 per nm² at 2.63–3.15 Å", "structure": {"cell_A": [[6.063, 0.0, 0.0], [0.0, 14.016, 0.0], [0.0, 0.0, 38.4]], "symbols": "W C C W W W W C C W W W W C C W W W W C C W W W W C C W W W W C C W W W W C C W W W W C C W W W W C C W W W W C C W W W W C C W W W W C C W W W W C C W W W W C C W W W Al Ti Ti N N Ti Ti Al Ti Ti Al N N Ti Ti Al Ti Ti Al N N Ti Ti Al Ti Ti Al N N Ti Ti Al Ti Ti Al N N Ti Ti Al Al Ti Ti N N Ti Ti Al Ti Ti Al N N Ti Ti Al Ti Ti Al N N Ti Ti Al Ti Ti Al N N Ti Ti Al Ti Ti Al N N Ti Ti Al", "substrate_atoms": 84, "positions_from_the_learned_potential_A": [[0.81, 2.89, 6.91], [2.15, 1.39, 6.69], [0.67, 4.93, 6.84], [0.76, 13.93, 7.24], [3.6, 0.17, 7.4], [2.33, 4.92, 8.3], [5.31, 4.83, 8.43], [3.79, 3.45, 8.5], [5.32, 6.94, 8.63], [5.32, 2.06, 8.82], [2.31, 2.04, 8.85], [3.8, 6.78, 10.06], [0.77, 6.78, 10.11], [2.29, 5.33, 10.35], [0.75, 1.85, 10.34], [0.73, 3.93, 10.62], [3.77, 3.88, 10.68], [2.29, 1.73, 11.8], [5.32, 1.69, 11.85], [3.77, 0.27, 12.11], [5.33, 3.78, 12.11], [5.32, 5.86, 12.37], [2.29, 5.82, 12.41], [3.81, 3.67, 13.64], [0.76, 3.6, 13.64], [2.32, 2.21, 13.93], [0.74, 5.67, 13.88], [0.75, 0.84, 14.22], [3.81, 0.77, 14.21], [2.25, 5.49, 15.36], [5.29, 5.47, 15.37], [3.82, 4.1, 15.83], [5.33, 0.7, 15.75], [5.42, 2.78, 16.26], [2.37, 2.67, 16.04], [3.72, 0.48, 17.12], [0.85, 0.47, 17.13], [2.21, 5.97, 17.44], [0.88, 2.53, 17.71], [0.68, 4.63, 18.06], [3.78, 4.67, 18.03], [2.61, 2.46, 18.85], [0.81, 9.9, 6.91], [2.15, 8.4, 6.69], [0.67, 11.94, 6.84], [0.76, 6.92, 7.24], [3.6, 7.18, 7.4], [2.33, 11.93, 8.3], [5.31, 11.84, 8.43], [3.79, 10.45, 8.5], [5.32, 13.95, 8.63], [5.32, 9.07, 8.82], [2.31, 9.05, 8.85], [3.8, 13.79, 10.06], [0.77, 13.79, 10.11], [2.29, 12.34, 10.35], [0.75, 8.86, 10.34], [0.73, 10.94, 10.62], [3.77, 10.89, 10.68], [2.29, 8.74, 11.8], [5.32, 8.7, 11.85], [3.77, 7.28, 12.11], [5.33, 10.78, 12.11], [5.32, 12.87, 12.37], [2.29, 12.83, 12.41], [3.75, 10.66, 13.45], [0.73, 10.64, 13.56], [2.27, 9.18, 13.77], [0.75, 12.76, 13.84], [0.74, 7.76, 14.05], [3.75, 7.69, 14.15], [2.31, 12.65, 15.24], [5.33, 12.63, 15.31], [3.81, 11.14, 15.4], [5.29, 7.59, 15.53], [5.35, 9.68, 15.71], [2.27, 9.67, 15.73], [3.73, 7.38, 16.94], [0.72, 7.41, 16.92], [2.31, 12.98, 17.37], [0.66, 9.44, 17.29], [0.76, 11.51, 17.21], [3.75, 11.43, 17.39], [2.5, 9.24, 18.31], [3.71, 2.43, 31.71], [2.2, 4.7, 31.0], [2.19, 0.15, 31.01], [3.71, 12.96, 30.42], [3.71, 5.91, 30.42], [2.19, 7.02, 29.54], [2.19, 11.85, 29.54], [2.19, 2.43, 29.35], [0.68, 4.73, 28.61], [0.68, 0.13, 28.62], [0.68, 9.44, 28.7], [2.19, 12.93, 27.81], [2.19, 5.94, 27.81], [3.71, 7.11, 26.96], [3.71, 11.76, 26.97], [3.71, 2.43, 26.9], [2.19, 4.76, 26.11], [2.19, 0.09, 26.12], [2.19, 9.44, 26.12], [3.71, 12.94, 25.27], [3.71, 5.93, 25.27], [2.2, 7.08, 24.39], [2.19, 11.78, 24.42], [2.19, 2.46, 24.4], [0.67, 4.75, 23.54], [0.68, 0.15, 23.64], [0.78, 9.46, 23.72], [2.17, 13.03, 22.76], [2.19, 5.81, 22.65], [3.7, 6.96, 21.83], [3.7, 11.93, 21.92], [3.7, 2.51, 21.84], [2.2, 4.6, 20.78], [2.2, 0.33, 21.15], [2.2, 9.35, 21.19], [0.68, 13.37, 20.31], [0.63, 5.77, 20.0], [2.18, 6.87, 19.33], [2.19, 12.33, 19.41], [0.43, 10.19, 19.44], [0.68, 2.43, 31.71], [5.23, 4.7, 31.0], [5.23, 0.15, 31.01], [0.68, 12.96, 30.42], [0.68, 5.91, 30.42], [5.22, 7.02, 29.54], [5.23, 11.85, 29.54], [5.22, 2.43, 29.35], [3.71, 4.73, 28.61], [3.71, 0.13, 28.62], [3.71, 9.44, 28.7], [5.22, 12.93, 27.81], [5.22, 5.94, 27.81], [0.68, 7.11, 26.96], [0.68, 11.76, 26.97], [0.67, 2.43, 26.9], [5.22, 4.76, 26.11], [5.22, 0.09, 26.12], [5.22, 9.44, 26.12], [0.68, 12.94, 25.27], [0.68, 5.93, 25.27], [5.22, 7.12, 24.35], [5.22, 11.75, 24.4], [5.23, 2.45, 24.41], [3.71, 4.75, 23.54], [3.7, 0.16, 23.64], [3.63, 9.45, 23.7], [5.22, 13.02, 22.77], [5.22, 5.8, 22.62], [0.69, 6.92, 21.81], [0.65, 11.88, 21.84], [0.68, 2.51, 21.88], [5.2, 4.64, 20.72], [5.2, 0.31, 21.21], [5.31, 9.19, 21.63], [3.72, 13.36, 20.29], [3.74, 5.82, 20.02], [5.2, 7.23, 19.29], [5.29, 12.79, 19.06], [4.13, 10.42, 19.79]], "relaxed_positions_A": [[0.81, 2.89, 6.91], [2.15, 1.39, 6.69], [0.67, 4.93, 6.84], [0.76, 13.93, 7.24], [3.6, 0.17, 7.4], [2.33, 4.92, 8.3], [5.31, 4.83, 8.43], [3.79, 3.45, 8.5], [5.32, 6.94, 8.63], [5.32, 2.06, 8.82], [2.31, 2.04, 8.85], [3.8, 6.78, 10.06], [0.77, 6.78, 10.11], [2.29, 5.33, 10.35], [0.75, 1.85, 10.34], [0.73, 3.93, 10.62], [3.77, 3.88, 10.68], [2.29, 1.73, 11.8], [5.32, 1.69, 11.85], [3.77, 0.27, 12.11], [5.33, 3.78, 12.11], [5.32, 5.86, 12.37], [2.29, 5.82, 12.41], [3.81, 3.62, 13.64], [0.74, 3.57, 13.63], [2.31, 2.18, 13.91], [0.75, 5.65, 13.87], [0.75, 0.79, 14.18], [3.81, 0.75, 14.19], [2.3, 5.5, 15.34], [5.37, 5.44, 15.39], [3.81, 4.07, 15.77], [5.32, 0.64, 15.67], [5.38, 2.71, 16.03], [2.27, 2.63, 16.03], [3.7, 0.47, 17.07], [0.83, 0.41, 17.04], [2.27, 5.97, 17.4], [0.82, 2.48, 17.59], [0.7, 4.62, 17.86], [3.74, 4.48, 17.91], [2.48, 2.28, 18.9], [0.81, 9.9, 6.91], [2.15, 8.4, 6.69], [0.67, 11.94, 6.84], [0.76, 6.92, 7.24], [3.6, 7.18, 7.4], [2.33, 11.93, 8.3], [5.31, 11.84, 8.43], [3.79, 10.45, 8.5], [5.32, 13.95, 8.63], [5.32, 9.07, 8.82], [2.31, 9.05, 8.85], [3.8, 13.79, 10.06], [0.77, 13.79, 10.11], [2.29, 12.34, 10.35], [0.75, 8.86, 10.34], [0.73, 10.94, 10.62], [3.77, 10.89, 10.68], [2.29, 8.74, 11.8], [5.32, 8.7, 11.85], [3.77, 7.28, 12.11], [5.33, 10.78, 12.11], [5.32, 12.87, 12.37], [2.29, 12.83, 12.41], [3.74, 10.65, 13.48], [0.74, 10.62, 13.58], [2.28, 9.17, 13.85], [0.74, 12.72, 13.84], [0.73, 7.73, 14.02], [3.77, 7.69, 14.13], [2.29, 12.58, 15.28], [5.33, 12.59, 15.33], [3.79, 11.12, 15.48], [5.3, 7.54, 15.52], [5.29, 9.64, 15.7], [2.39, 9.58, 15.87], [3.72, 7.42, 16.92], [0.76, 7.44, 16.9], [2.26, 12.97, 17.56], [0.72, 9.46, 17.09], [0.76, 11.46, 17.25], [3.89, 11.65, 17.45], [3.77, 9.17, 18.78], [3.78, 2.06, 31.55], [2.27, 4.34, 30.85], [2.27, -0.21, 30.85], [3.78, 12.6, 30.27], [3.78, 5.55, 30.26], [2.26, 6.66, 29.38], [2.27, 11.48, 29.39], [2.26, 2.06, 29.2], [0.75, 4.36, 28.46], [0.75, -0.24, 28.46], [0.75, 9.07, 28.55], [2.26, 12.56, 27.65], [2.26, 5.58, 27.65], [3.78, 6.75, 26.81], [3.78, 11.4, 26.81], [3.78, 2.06, 26.75], [2.26, 4.4, 25.96], [2.26, -0.27, 25.96], [2.26, 9.07, 25.97], [3.78, 12.58, 25.11], [3.78, 5.57, 25.11], [2.26, 6.73, 24.25], [2.27, 11.39, 24.31], [2.26, 2.08, 24.19], [0.74, 4.38, 23.36], [0.75, -0.23, 23.42], [0.74, 9.05, 23.53], [2.27, 12.64, 22.6], [2.26, 5.54, 22.52], [3.78, 6.74, 21.71], [3.78, 11.38, 21.83], [3.77, 2.08, 21.54], [2.24, 4.38, 20.7], [2.26, -0.24, 20.8], [2.31, 9.08, 21.15], [0.73, 12.59, 20.22], [0.73, 5.54, 19.9], [2.29, 6.82, 19.29], [2.26, 11.38, 19.5], [0.79, 9.11, 19.03], [0.75, 2.06, 31.55], [5.3, 4.34, 30.85], [5.3, -0.21, 30.85], [0.75, 12.6, 30.27], [0.75, 5.55, 30.26], [5.29, 6.66, 29.38], [5.3, 11.48, 29.39], [5.29, 2.06, 29.2], [3.78, 4.36, 28.46], [3.78, -0.24, 28.46], [3.78, 9.07, 28.55], [5.3, 12.56, 27.65], [5.3, 5.58, 27.65], [0.75, 6.75, 26.81], [0.75, 11.4, 26.81], [0.75, 2.06, 26.75], [5.3, 4.4, 25.96], [5.29, -0.27, 25.96], [5.29, 9.07, 25.97], [0.75, 12.58, 25.11], [0.75, 5.57, 25.11], [5.29, 6.73, 24.25], [5.3, 11.4, 24.31], [5.29, 2.08, 24.2], [3.77, 4.39, 23.36], [3.78, -0.24, 23.42], [3.78, 9.05, 23.54], [5.3, 12.62, 22.62], [5.29, 5.52, 22.51], [0.74, 6.72, 21.7], [0.77, 11.4, 21.87], [0.74, 2.07, 21.5], [5.27, 4.39, 20.68], [5.27, -0.31, 20.86], [5.27, 9.04, 21.14], [3.81, 12.57, 20.13], [3.77, 5.55, 19.93], [5.3, 6.82, 19.22], [5.27, 16.12, 18.9], [5.4, 11.34, 19.55]], "largest_force_eV_per_A": 0.028}, "notes_on_the_results": {"warnings": ["The joined cell has rearranged, moving an atom of W in W₂C by 1.5 Å and an atom of Ti in Ti₂AlN by 4.7 Å, and another search could end elsewhere.", "The crystals have begun to react or mix, and the values include that. These atoms have lost at least half of their shortest bonds to their own crystal, and are bonded to the other: 1 W of W₂C (from C to Ti) and 1 Ti of Ti₂AlN (from N to C)."]}, "run_times": ["structure search with the learned potential PET-MAD and D3 (164 atoms): 323 s on 16 vCPUs (AMD EPYC).", "r²SCAN+rVV10 relaxation of a slab in our DFT code, 9 runs (80 to 164 atoms): 129 to 3,910 s each on 16 vCPUs (AMD EPYC, Intel Xeon).", "r²SCAN+rVV10 single point of a slab in our DFT code, 7 runs (80 to 164 atoms): 43 to 347 s each on 16 vCPUs (AMD EPYC, Intel Xeon)."]}